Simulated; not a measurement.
{"formula": "La2CuCoO6", "space_group": "P2_1/c", "property": "band gap", "method": {"name": "HSE06, without phonons or spin–orbit coupling", "program": "dft", "known_error": "In our tests on 44 magnetic insulators of 3d metals, HSE06 missed the measured gap, mostly an edge of absorption, by 0.7 eV on average, and was usually too wide."}, "notes": ["The least direct gap is taken within one spin.", "Coordinates of k are in the reciprocal axes of the conventional cell.", "The remaining notes are on the crystal's structure and ground state.", "r²SCAN binds monovalent Cu in oxides too weakly against divalent Cu and the metal, by about 0.1 eV for each Cu atom in our test against measurement. So it makes Cu₂O unstable against CuO and Cu, though the real one is stable.", "r²SCAN+U can choose the wrong magnetic order, or give one to a crystal that really has none."], "structure": {"cell": {"a": 5.526, "b": 5.42, "c": 9.544, "beta": 125.2}, "sites": [["La", "4e", 0.2535, 0.0196, 0.7501], ["Cu", "2a", 0, 0, 0], ["Co", "2d", 0.5, 0, 0.5], ["O", "4e", 0.1819, 0.0042, 0.249], ["O", "4e", 0.2653, 0.7253, 0.0347], ["O", "4e", 0.308, 0.2308, 0.0365]], "relaxed_in": "r²SCAN+U (U = 2.3 eV on Co)", "starting_structure": "a calculated one from the Alexandria database"}, "values": {"band_gap_eV": 1.57, "gap_type": "indirect", "valence_top_at": "zone-boundary point k = (0.5, 0, 0)", "conduction_bottom_at": "Γ", "least_direct_gap_eV": 2.1, "least_direct_gap_at": "zone-boundary point k = (0.5, 0, 0)", "sizes_of_the_largest_moments_within_atomic_spheres_μB": {"Co": 2.96, "Cu": 1.01}}, "ground_state": {"method": "r²SCAN+U", "program": "dft", "energy_above_hull_meV_per_atom": 2, "band_gap_eV": 0.63, "magnetic_order": "ferrimagnetic"}, "notes_on_the_results": {"notes": ["Both edges belong to the majority spin."]}, "run_times": {"this_property": ["HSE06 single point with band energies (20 atoms, 32 k-points, bands at 5 k-points, spin-polarised): 2.9 min on 16 vCPUs (AMD EPYC)."]}}